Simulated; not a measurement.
{"formula": "BaSrMnTe3", "space_group": "Cmcm", "property": "orbital make-up of the electronic states", "method": {"name": "r²SCAN+rVV10, with Löwdin's projections of the states", "program": "our DFT code", "known_error": "In our tests on 61 crystals, our DFT code and VASP agreed within 0.05 eV on a centre and 1 point on a share nine times in ten, but another choice of orbitals often changes a share by 10 to 60% of itself, and typically moves a centre by 0.1 eV, or by 0.3 for an early metal's d and 0.7 for a metal's p."}, "notes": ["Our DFT code projects the states on free atoms' orbitals, made orthogonal by Löwdin's method, and our own script averages over energy, so counts and shares are approximate.", "A shell's centre is the mean energy of the middle 80% of its filled states, over all its element's atoms, and its marks are the means around their 10% and 90% points. Its count includes its share of the bonds, so a formally empty shell has one too.", "Energies are from the valence-band top, and states are counted down to −12 eV, or −17 for Ba 5p, Te 5s and Te 5p. A shell may have gaps between its marks, so its centre is a mean and needn't be a level. Weight in a distant band can pull a mark far out, and the centre too.", "The shares of the highest filled and the lowest empty state are means over any states that are degenerate with them. Those within 0.3 eV can differ, since a flatter band nearby can outweigh that state.", "The rest of the states lies in shells that aren't named, such as most elements' outer s, or in no orbital, as between the atoms. Most metals' empty p shells aren't projected on, so their neighbours' counts and shares take in part of that weight.", "The empty d shells of Ba and Sr are projected on for the shares, and not for the counts.", "The d shells of Ba and Sr are wide enough to take in part of the neighbours' states, so their weight in the filled states can be too high.", "These states are calculated without spin–orbit coupling, which would split Ba 5p and Te 5p.", "The remaining notes are on the crystal's structure and ground state.", "Without a U, the gap in r²SCAN+rVV10 of a compound with moments on an open d shell can be several times too narrow.", "With spin–orbit coupling a gap in r²SCAN+rVV10 is usually too narrow, so it needn't be nearer the real one than the gap without.", "r²SCAN+rVV10 can choose the wrong magnetic order, or give one to a crystal that really has none."], "caution": "The crystal's structure or ground state is in some doubt; see the notes after the results.", "values": {"filled_shells": {"Ba 5p": {"electrons_per_atom": 6.0, "centre_eV": -13.0, "lower_mark_eV": -13.1, "upper_mark_eV": -12.6}, "Mn 3d": {"electrons_per_atom": 5.4, "centre_eV": -2.81, "lower_mark_eV": -3.3, "upper_mark_eV": -0.9}, "Te 5s": {"electrons_per_atom": 1.8, "centre_eV": -9.97, "lower_mark_eV": -10.6, "upper_mark_eV": -9.1}, "Te 5p": {"electrons_per_atom": 5.2, "centre_eV": -1.51, "lower_mark_eV": -3.1, "upper_mark_eV": -0.4}}, "shares_within_0.3_eV_of_the_valence_band_top_percent": {"Te 5p": 76, "Mn 3d": 12, "Sr 4d": 5, "Ba 5d": 4, "the rest": 3}, "shares_within_0.3_eV_of_the_conduction_band_bottom_percent": {"Ba 5d": 35, "Mn 3d": 32, "Sr 4d": 16, "Te 5p": 4, "Te 5s": 1, "the rest": 12}, "shares_of_the_highest_filled_state_percent": {"Te 5p": 79, "Mn 3d": 14, "Ba 5d": 2, "Sr 4d": 1, "the rest": 3}, "shares_of_the_lowest_empty_state_percent": {"Ba 5d": 41, "Mn 3d": 25, "Sr 4d": 21, "Te 5s": 1, "Te 5p": 1, "the rest": 11}}, "structure": {"cell": {"a": 4.623, "b": 15.006, "c": 12.303}, "sites": [["Ba", "4c", 0, 0.2497, 0.25], ["Sr", "4a", 0, 0, 0], ["Mn", "4c", 0, 0.5342, 0.25], ["Te", "4c", 0, 0.9283, 0.25], ["Te", "8f", 0, 0.3557, 0.5755]], "relaxed_in": "r²SCAN+rVV10", "starting_structure": "a calculated one from the Open Quantum Materials Database"}, "ground_state": {"method": "r²SCAN+rVV10", "program": "our DFT code", "energy_above_hull_meV_per_atom": 28, "magnetic_order": "antiferromagnetic"}, "notes_on_the_results": {"notes": ["The highest energy at which Ba 5p holds most of the states is −12.85 eV, and the next band begins 2.05 eV above that.", "The remaining notes are on the crystal's structure and ground state.", "The ground state's band edges weren't searched for again with spin–orbit coupling, so its gap with that may be too wide."]}, "run_times": {"this_property": ["Our DFT code, r²SCAN+rVV10 single point with density of states, 2 runs (24 atoms, 36 k-points, 280-point k-mesh for the density of states, spin-polarised): 4.3 to 4.9 min each on 16 vCPUs (AMD EPYC).", "Of these, the runs added for the analysis of the shells (methods run: r²SCAN+rVV10) used 79 vCPU-minutes.", "Of these, the runs added for the analysis of the band edges (methods run: r²SCAN+rVV10) used 69 vCPU-minutes.", "A calculation may also rest on runs that weren't added for it."]}}